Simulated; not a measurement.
{"formula": "Zr4NbNi5Sn5", "space_group": "R3m", "property": "electric field gradients and quadrupole couplings", "method": {"name": "r²SCAN", "program": "our DFT code", "known_error": "In our tests on 74 crystals, 83 quadrupole couplings of various elements lay typically 10% from the measured ones, and within 25% four times in five, though small ones can be far off."}, "notes": ["The gradients are for atoms at rest. Vzz is the tensor's principal value of largest size. A coupling is the size of eQVzz/h, for the isotope's tabulated quadrupole moment Q (Stone, IAEA, INDC(NDS)-0833, 2021). A site's number counts its element's sites in the structure's order.", "Spin–orbit coupling is left out, which can move the gradients at and beside Sn. In our tests it moved some heavy elements' by next to nothing, and Bi's in Bi₂Se₃ by over half."], "caution": "Some of these results are doubtful; see the notes after them.", "values": {"sites": {"Zr1": {"Vzz_1e21_V_per_m2": -0.12, "asymmetry": 0.0, "isotope": "91Zr", "quadrupole_coupling_size_MHz": 0.532, "highest_NQR_line_MHz": 0.159}, "Zr2": {"Vzz_1e21_V_per_m2": 0.99, "asymmetry": 0.0, "isotope": "91Zr", "quadrupole_coupling_size_MHz": 4.2, "highest_NQR_line_MHz": 1.26}, "Zr3": {"Vzz_1e21_V_per_m2": -0.03}, "Zr4": {"Vzz_1e21_V_per_m2": 0.24, "asymmetry": 0.0, "isotope": "91Zr", "quadrupole_coupling_size_MHz": 1.04, "highest_NQR_line_MHz": 0.312}, "Nb": {"Vzz_1e21_V_per_m2": -1.98, "asymmetry": 0.0, "Vzz_axis": "along c (towards a neighbouring Ni)", "isotope": "93Nb", "quadrupole_coupling_size_MHz": 15.3, "highest_NQR_line_MHz": 2.55}, "Ni1": {"Vzz_1e21_V_per_m2": -1.73, "asymmetry": 0.0, "isotope": "61Ni", "quadrupole_coupling_size_MHz": 6.79, "highest_NQR_line_MHz": 3.39}, "Ni2": {"Vzz_1e21_V_per_m2": 0.34, "asymmetry": 0.0, "isotope": "61Ni", "quadrupole_coupling_size_MHz": 1.35, "highest_NQR_line_MHz": 0.673}, "Ni3": {"Vzz_1e21_V_per_m2": 0.15, "asymmetry": 0.0, "isotope": "61Ni", "quadrupole_coupling_size_MHz": 0.601, "highest_NQR_line_MHz": 0.3}, "Ni4": {"Vzz_1e21_V_per_m2": 1.22, "asymmetry": 0.0, "isotope": "61Ni", "quadrupole_coupling_size_MHz": 4.79, "highest_NQR_line_MHz": 2.4}, "Ni5": {"Vzz_1e21_V_per_m2": 0.24, "asymmetry": 0.0, "isotope": "61Ni", "quadrupole_coupling_size_MHz": 0.954, "highest_NQR_line_MHz": 0.477}, "Sn1": {"Vzz_1e21_V_per_m2": -1.18, "asymmetry": 0.0}, "Sn2": {"Vzz_1e21_V_per_m2": 0.94, "asymmetry": 0.0}, "Sn3": {"Vzz_1e21_V_per_m2": -1.18, "asymmetry": 0.0}, "Sn4": {"Vzz_1e21_V_per_m2": 1.76, "asymmetry": 0.0}, "Sn5": {"Vzz_1e21_V_per_m2": 0.08, "asymmetry": 0.0}}}, "structure": {"cell": {"a": 4.3, "c": 52.716}, "sites": [["Zr", "3a", 0, 0, 0], ["Zr", "3a", 0, 0, 0.1993], ["Zr", "3a", 0, 0, 0.4002], ["Zr", "3a", 0, 0, 0.5995], ["Nb", "3a", 0, 0, 0.7993], ["Ni", "3a", 0, 0, 0.1485], ["Ni", "3a", 0, 0, 0.3503], ["Ni", "3a", 0, 0, 0.5489], ["Ni", "3a", 0, 0, 0.7512], ["Ni", "3a", 0, 0, 0.9497], ["Sn", "3a", 0, 0, 0.1003], ["Sn", "3a", 0, 0, 0.2999], ["Sn", "3a", 0, 0, 0.4985], ["Sn", "3a", 0, 0, 0.7004], ["Sn", "3a", 0, 0, 0.8994]], "relaxed_in": "r²SCAN", "starting_structure": "a guess, made by putting other elements into another crystal's structure, and relaxing or resizing it with learned potentials"}, "ground_state": {"method": "r²SCAN", "program": "our DFT code", "energy_above_hull_meV_per_atom": 13, "magnetic_order": "none"}, "notes_on_the_results": {"notes": ["By Löwdin's projections, Nb's d orbitals hold 4.32 electrons, and dxy + dx²−y² − (dxz + dyz)/2 − dz² is −0.10, with z along the axis of Vzz. These counts move charge from anions to cations, so they compare only between sites with like neighbours, and to about 0.03 electron. A positive imbalance makes Vzz more positive, but uneven p orbitals, which aren't counted, often outweigh it.", "The gradient at Ni1, Ni2, Ni3, Ni4 and Ni5 is less sure than the known error says. In our repeats of gradients over 0.3 × 10²¹ V/m² that passed our other checks, our DFT code's and VASP's sizes differed by over a quarter at 17 of 48 sites of Ni and 12 of 44 of Ir, against 4% of all others.", "At Zr1, Zr2, Zr3, Zr4, Ni1, Ni2, Ni3, Ni4, Ni5, Sn1, Sn2, Sn3, Sn4 and Sn5, a coarser mesh of k-points may change the gradient by up to a quarter, or by 0.04 × 10²¹ V/m² where it is small.", "At Zr3 the asymmetry comes out as 0.00, and 91Zr's coupling and highest NQR line as 0.132 and 0.04 MHz. Only Vzz is given as a value, and it shows only that the gradient is near zero, since in a metal so small a one may be mostly the k-mesh's noise.", "The remaining notes are on the crystal's structure and ground state.", "The ground state's Fermi level lies about 0.4 eV above a gap of about 0.5 eV, with 1 electron between them for every 15 atoms."]}, "run_times": {"this_property": ["Our DFT code, r²SCAN single point with electric field gradients, 2 runs (15 atoms): 21 s (361 k-points) and 35 s (675 k-points) on 16 vCPUs (AMD EPYC).", "Our DFT code, r²SCAN single point (15 atoms, 361 k-points): 38 s on 16 vCPUs (AMD EPYC).", "Together these used 25 vCPU-minutes."]}}